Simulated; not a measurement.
{"formula": "KN3", "space_group": "I4/mcm", "property": "the electronic and static permittivities, Born charges and optical vibrations at Γ", "method": {"name": "the dielectric response, starting from the crystal as relaxed in PBE", "program": "our DFT code", "run_in": "PBE", "as_run": ["Our DFT code calculated the response to a field and the vibrations at Γ by perturbation theory in PBE, for the relaxed crystal."], "by_quantity": ["birefringence: PBE, of the electrons alone, at long wavelengths; in size", "refractive index: PBE, of the electrons alone, at long wavelengths"], "in_general": "Perturbation theory gives the electronic permittivity and, except in most magnets, the Born charges. Where it can't take the ground state's functional, another stands in. Harmonic vibrations give the ions' part. Against measurements, r²SCAN's electronic permittivity was typically 5% off (HSE06's 2%), at worst 31% high or 66% low, and the top frequency 3%. Across 120 crystals, r²SCAN's static permittivity was typically 4% off below 20, and 21% above. Our DFT code gives the electrons' response and force constants. A repeat uses VASP. Our own scripts take slopes where runs give only forces or Berry phases, impose symmetry and sum rules, find the modes, and apply Gonze and Lee's formulas."}, "notes": ["Our DFT code calculated the response to a field and the vibrations at Γ by perturbation theory in PBE, for the relaxed crystal."], "values": {"electronic_permittivity": 2.47, "static_permittivity": 6.4, "refractive_index": 1.571, "birefringence": 0.224, "lowest_optical_vibration_at_Γ_in_cm⁻¹": 88, "highest_vibration_at_Γ_without_the_longitudinal_shift_in_cm⁻¹": 2064, "highest_vibration_at_Γ_with_the_longitudinal_shift_in_cm⁻¹": 2117}, "structure": {"cell": {"a": 6.208, "c": 7.254}, "sites": [["K", "4a", 0, 0, 0.25], ["N", "4d", 0, 0.5, 0], ["N", "8h", 0.135, 0.635, 0]], "relaxed_in": "PBE", "starting_structure": "a measured one from the Crystallography Open Database"}, "notes_on_the_results": {"notes": ["Electronic permittivity ε∞, with the ions held: 2.70 in the plane of a and b and 2.01 along c, with a mean of 2.47. Well below the gap and above the vibrations, the mean gives a refractive index of 1.571, and the birefringence is 0.224, with the lower index for a field along c.", "Born charges in e, as means over directions: K +1.22, N1 +1.13 (principal values −0.13, −0.08 and +3.58), N2 −1.17 (principal values −2.40, −0.60 and −0.52).", "Static permittivity, with the ions free and the cell held: 6.73 in the plane of a and b and 5.70 along c, with a mean of 6.38. Of the 3.92 that the ions add to the mean, 2.53 comes from the vibration at 120 cm⁻¹ (kinetic energy 50% K and 50% N) and 1.22 from that at 113 cm⁻¹ (52% K and 48% N). The polar vibrations' mean frequency, weighted by what each adds and taken over inverse squares, is 119 cm⁻¹.", "Optical vibrations at Γ, without the longitudinal shift, in cm⁻¹: 88, 98 (×2), 113*, 120* (×2), 134 (×2), 136, 136, 146* (×2), 189, 638*, 643* (×2), 643, 1326, 1328, 2064* (×2). Those marked * are infrared-active. The lowest one's kinetic energy is 100% N, and the highest one's 100% N. With the field that a long polar wave brings, the highest frequency in any direction is 2117 cm⁻¹."]}, "run_times": {"this_calculation": ["Our DFT code, PBE DFPT Γ-point phonons, permittivity and Born charges with their ground state (8 atoms, 4×4×4 k-mesh): 26 s on 4 vCPUs (AMD EPYC)."]}}